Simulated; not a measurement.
{"formula": "ZrTe", "space_group": "Pnma", "property": "vacancy", "of": {"defect": "Zr vacancy", "charge": 0}, "method": {"name": "r²SCAN supercell, relaxed in a fixed cell", "program": "dft", "known_error": "In 25 pure metals the vacancy's energy was 0.3 eV from the measured one on average and up to 1.1 eV off; no alloy or metallic compound was checked, and of magnetic compounds only two oxides, whose O vacancies were 0.3 and 0.9 eV too high."}, "notes": ["It is in a supercell of 48 atoms that repeats every 10.2 Å.", "In the compound the chemical potential of Zr is at most its element's, and wherever it is lower, the vacancy costs less by as much.", "The values leave out spin–orbit coupling.", "The remaining notes are on the crystal's structure and ground state.", "A real form can lie above another if it is made at high pressure or temperature. DFT can also misrank two forms, as r²SCAN puts rutile above anatase, and hcp Co above bcc."], "caution": "Some of these results are doubtful; see the notes after them.", "values": {"formation_energy_with_its_atom_put_in_its_element_eV": 1.2, "the_same_with_no_atom_moved_eV": 1.46, "element_as": "ω-Zr (space group P6/mmm, lower in r²SCAN than its usual form)", "change_of_net_moment_muB": null}, "structure": {"cell": {"a": 7.438, "b": 3.812, "c": 6.993}, "sites": [["Zr", "4c", 0.0076, 0.25, 0.1876], ["Te", "4c", 0.2087, 0.25, 0.5752]], "relaxed_in": "r²SCAN", "starting_structure": "a measured one from the Crystallography Open Database"}, "ground_state": {"method": "r²SCAN", "program": "dft", "energy_above_hull_meV_per_atom": 25, "magnetic_order": "none"}, "notes_on_the_results": {"notes": ["Relaxing moves the nearest atoms: 6 Te by between 0.16 Å inwards and 0.05 Å outwards; 2 Zr by 0.14 Å outwards.", "A learned potential (PET-OMat) gave DFT its first guess, and found no other low minimum by pushing the atoms around this vacancy.", "It came out with a moment of 1.1 μB, which isn't settled, since r²SCAN gives false moments to some non-magnetic metals.", "The remaining notes are on the crystal's structure and ground state.", "The crystal lies 25 meV per atom above another structure of this formula, a measured one (COD 1541211) in space group P-6m2."]}, "run_times": {"this_property": ["The learned potential PET-OMat, relaxations of a supercell with a vacancy (47 atoms, 1 defect position): 20 s on 16 vCPUs (Intel Xeon).", "r²SCAN relaxation in a fixed cell, 3 runs (16 k-points): from 49 s (47 atoms, 4 steps) to 3.0 min (47 atoms, spin-polarised, 4 steps) on 16 vCPUs (AMD EPYC), summing to 5.0 min.", "r²SCAN single point, 4 runs (47 atoms, spin-polarised): from 88 s (16 k-points) to 10 min (144 k-points) on 16 vCPUs (AMD EPYC), summing to 15 min.", "r²SCAN single point, 2 runs (8 atoms): 8 s (96 k-points) and 40 s (864 k-points) on 4 vCPUs (Intel Xeon 6975P-C).", "Together these used 5.5 vCPU-hours.", "Its runs, timed or not, include those on the perfect crystal, but not any shared ones behind its element's energy."]}}